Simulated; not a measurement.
{"formula": "YMg", "space_group": "Pm-3m", "property": "phonon-limited electrical resistivity", "method": {"name": "Harmonic phonons and their coupling to the electrons by linear response in r²SCAN, without spin–orbit coupling, and then the Boltzmann equation, whose result our own script scales to the converged plasma energy", "program": "dft", "known_error": "In our tests it gave 0.35 to 1.6 times the measured resistivities of 37 compounds, and typically 0.85 times."}, "notes": ["The mesh of phonons stands for a supercell 16 Å wide. The electrons' smearing of 0.4 eV, with which the phonons were calculated, can hide a weak charge-density wave. For the sums over the Fermi surface, the phonons and their coupling were interpolated onto a much denser mesh.", "The wire is a square one along an edge of the cubic cell, whose walls scatter every electron diffusely. Wires in other directions may differ: in our two tests on cubic metals, they gave up to 7% more in NiAl, and about twice as much in ReO₃.", "Spin fluctuations are left out, and if they are strong here they would add to the resistivity.", "In our tests on 20 superconductors, λ in r²SCAN was typically 1.5 times the value inferred from experiment."], "caution": "Some of these results are doubtful; see the notes after them.", "structure": {"cell": {"a": 3.815}, "sites": [["Y", "1a", 0, 0, 0], ["Mg", "1b", 0.5, 0.5, 0.5]], "relaxed_in": "r²SCAN", "starting_structure": "a measured one from the Crystallography Open Database"}, "values": {"resistivity_300K_microohm_cm": 31, "resistivity_rise_300K_percent_per_K": 0.36, "resistivity_77K_microohm_cm": 5.3, "resistivity_of_8nm_wire_along_best_of_three_axes_300K_microohm_cm": 46, "current_weighted_mean_free_path_300K_nm": 4.2, "drude_lifetime_300K_fs": 9.1, "electronic_thermal_conductivity_by_wiedemann_franz_300K_W_per_m_K": 24, "plasma_energy_eV": 4.2, "root_mean_square_fermi_speed_1e6_m_per_s": 0.39, "states_of_both_spins_at_fermi_level_per_eV_per_atom": 1.23, "electron_phonon_coupling_lambda": 0.38, "transport_electron_phonon_coupling": 0.47, "phonon_energy_below_which_half_of_the_transport_coupling_lies_meV": 12, "phonon_energy_below_which_half_of_the_resistivity_at_77K_lies_meV": 11}, "ground_state": {"method": "r²SCAN", "program": "dft", "energy_above_hull_meV_per_atom": 0, "magnetic_order": "none"}, "notes_on_the_results": {"notes": ["In μΩ cm, the resistivity is 1207 times the transport coupling, λ_tr, over the square of the plasma energy in eV, times 0.96 for how fully 300 K excites the phonons, and times 0.99 for the rest: the current favours the states that scatter least, and the bands change within kT of the Fermi level. The rise with temperature and the value at 77 K are by Ziman's formula, which at 77 K lay 10 to 80% above the full Boltzmann equation in our tests.", "The mean free path isn't scaled to the converged plasma energy, and its convergence with the mesh for the Fermi surface wasn't checked. With an eighth of the points on the mesh for the Fermi surface, the resistivity comes out 3% lower, and the wire's differs by 10%. The full mesh's density of states is within 3% of the converged one. The phonons' own mesh wasn't refined. At q = (0.5, 0, 0) and q = (0.5, 0.5, 0) in the reciprocal axes of the cell that is given, where a distortion would double the primitive cell, the phonons are merely interpolated, so an instability there could be missed."]}, "run_times": {"this_property": ["r²SCAN single point (2 atoms, 256 k-points): 5 s on 4 vCPUs (AMD EPYC).", "r²SCAN relaxation, 2 runs (2 atoms, 2 steps): 7 s (13×13×13 k-mesh) and 8 s (4,000 k-points) on 4 vCPUs (AMD EPYC).", "r²SCAN DFPT electron–phonon coupling with its ground state, Boltzmann resistivity and Eliashberg equations (2 atoms, 1,458 k-points, 54-point q-mesh, 21,296-point fine k- and q-mesh): 4.2 min on 16 vCPUs (AMD EPYC).", "Together these used 69 vCPU-minutes."]}}